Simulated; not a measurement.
{"formula": "Ac2NSBr", "space_group": "C2/m", "property": "effective masses", "method": {"name": "r²SCAN+rVV10 without spin–orbit coupling or phonons, as the bare bands' conductivity masses, averaged over each edge's carriers at 300 K", "program": "The DFT code and BoltzTraP2 26.3.1", "known_error": "In our tests against HSE06 with spin–orbit coupling, r²SCAN's mean masses were 8% off for the electrons of 12 semiconductors and 13% off for the holes of nine, which were mostly too light."}, "notes": ["A carrier's mass is the harmonic mean over directions.", "The distance to the next band is the least at one k-point, among the states within 0.1 eV of the edge.", "Spin–orbit coupling on its heavy atoms can change the masses markedly.", "Values are capped at 50 mₑ. A heavier mass is only rough, and the interpolation's noise can make it far too light.", "Coordinates of k are in the reciprocal axes of the conventional cell.", "The remaining notes are on the crystal's structure and ground state.", "The gap in r²SCAN+rVV10 is typically 20 to 30% too narrow, by our tests."], "structure": {"cell": {"a": 16.102, "b": 4.218, "c": 9.346, "beta": 117.44}, "sites": [["Ac", "4i", 0.1148, 0, 0.1907], ["Ac", "4i", 0.3876, 0, 0.183], ["N", "4i", 0.0547, 0, 0.8951], ["S", "4i", 0.2608, 0, 0.8285], ["Br", "4i", 0.391, 0, 0.5468]], "relaxed_in": "r²SCAN+rVV10", "starting_structure": "a calculated one from the Alexandria database"}, "values": {"electron_mass_mₑ": 0.51, "electron_masses_by_direction_mₑ": {"along b": 0.32, "at 6° from [10−1]": 0.53, "at 27° from [101]": 1.1}, "electron_density_of_states_mass_mₑ": 0.53, "effective_density_of_conduction_states_at_300_K_per_cm3": 9.6e+18, "conduction_bottom_at": "Γ", "distance_to_the_next_conduction_band_eV": 1.06, "hole_mass_mₑ": 2.1, "hole_masses_by_direction_mₑ": {"along b": 0.76, "at 3° from a": 10, "at 3° from the normal to the ab plane": "over 50"}, "hole_density_of_states_mass_mₑ": 5.2, "effective_density_of_valence_states_at_300_K_per_cm3": 3e+20, "valence_top_at": "near k = (0.03, 0.51, −0.02)", "distance_to_the_next_valence_band_eV": 0.45}, "ground_state": {"method": "r²SCAN+rVV10", "program": "dft", "energy_above_hull_meV_per_atom": 23, "magnetic_order": "none"}, "notes_on_the_results": {"notes": ["Holes, whose edge lies at a point near k = (0.03, 0.51, −0.02): 0.76 mₑ along b, 10.5 at 3° from a and 92 at 3° from the normal to the ab plane, with a harmonic mean of 2.11. Their density-of-states mass, with all bands and valleys, is 5.20 mₑ. At the edge's own wavevector, the next band lies 0.58 eV lower. Among the states within 0.1 eV of the edge, that vertical distance falls to about 0.45 eV."]}, "run_times": {"this_property": ["r²SCAN+rVV10 single point with band energies, 6 runs (10 atoms, 36 k-points): from 13 s (bands at 48 k-points) to 29 s (bands at 320 k-points) on 16 vCPUs, summing to 2.2 min.", "r²SCAN+rVV10 single point with band energies (10 atoms, 36 k-points, bands at 1 k-point): 54 s on 4 vCPUs (Intel Xeon).", "BoltzTraP2, band interpolation and Boltzmann transport (10 atoms, 2 bands, 629 irreducible k-points): 28 s on 4 vCPUs (AMD EPYC).", "Together these used 41 vCPU-minutes."]}}